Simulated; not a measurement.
{"formula": "C12H16MgO8", "space_group": "P2_1/c", "property": "spin–orbit splittings at the band edges", "method": {"name": "r²SCAN with spin–orbit coupling", "program": "dft", "known_error": "In our tests on 11 semiconductors with no atom heavier than tellurium, r²SCAN's split-off energies were typically 5% under the measured ones (in Carrier and Wei, arXiv:cond-mat/0403409), while its gaps are usually too narrow, and its spin splittings have had only one test against measurement (Sakano et al., arXiv:1205.3005)."}, "notes": ["The bands, and so the gap, were made self-consistent with spin–orbit coupling, with no atom moved.", "The crystal has an inversion, which with time reversal keeps every level twofold, so no band's spins are split.", "Coordinates of k are in the reciprocal axes of the conventional cell.", "The remaining notes are on the crystal's structure and ground state.", "The gap in r²SCAN+rVV10 is typically 20 to 30% too narrow, by our tests."], "caution": "The crystal's structure or ground state is in some doubt; see the notes after the results.", "structure": {"cell": {"a": 11.954, "b": 7.652, "c": 7.041, "beta": 92.95}, "sites": [["Mg", "2a", 0, 0, 0], ["H", "4e", 0.0917, 0.1775, 0.2608], ["H", "4e", 0.1996, 0.6045, 0.9134], ["H", "4e", 0.2065, 0.1935, 0.5426], ["H", "4e", 0.2345, 0.6973, 0.5334], ["H", "4e", 0.2601, 0.0942, -0.0019], ["H", "4e", 0.2915, 0.1991, 0.221], ["H", "4e", 0.366, 0.6904, 0.818], ["H", "4e", 0.4549, 0.1115, 0.8169], ["C", "4e", 0.1058, 0.648, 0.1567], ["C", "4e", 0.2142, 0.6647, 0.0544], ["C", "4e", 0.228, 0.1802, 0.1059], ["C", "4e", 0.3979, 0.542, 0.0757], ["C", "4e", 0.4233, 0.6052, 0.8973], ["C", "4e", 0.475, 0.0626, 0.678], ["O", "4e", 0.0257, 0.753, 0.603], ["O", "4e", 0.1017, 0.5348, 0.284], ["O", "4e", 0.1306, 0.0981, 0.1758], ["O", "4e", 0.3004, 0.5767, 0.1618]], "relaxed_in": "r²SCAN+rVV10", "starting_structure": "a measured one from the Crystallography Open Database"}, "values": {"r²SCAN_gap_without_the_coupling_eV": 3.78, "r²SCAN_gap_with_the_coupling_eV": 3.78, "valence_top_at": "near k = (0.46, 0, 0)", "conduction_bottom_at": "zone-boundary point k = (0, 0.5, 0.5)", "valence_spin_splitting_meV": 0, "valence_spin_splitting_coefficient_α_eV_Å": 0, "conduction_spin_splitting_meV": 0, "conduction_spin_splitting_coefficient_α_eV_Å": 0}, "ground_state": {"method": "r²SCAN+rVV10", "program": "dft", "energy_above_hull_meV_per_atom": 192, "magnetic_order": "none"}, "notes_on_the_results": {"notes": ["Without the coupling, neither edge is a threefold level that lies clear of the other bands, so no split-off energy is given.", "The remaining notes are on the crystal's structure and ground state.", "Its volume ends 6% smaller than in the measured structure from which it began."]}, "run_times": {"this_property": ["r²SCAN single point, 2 runs (74 atoms): 10 s (18 k-points) and 21 s (72 k-points) on 16 vCPUs (AMD EPYC).", "r²SCAN single point with band energies, 2 runs (74 atoms, 18 k-points): 22 s (bands at 34 k-points) and 38 s (bands at 68 k-points) on 16 vCPUs (AMD EPYC).", "r²SCAN+SOC single point with band energies (74 atoms, 18 k-points, with a search for the band edges over many further k-points): 31 s on 16 vCPUs (AMD EPYC).", "Together these used 33 vCPU-minutes."]}}